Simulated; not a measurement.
{"formula": "Mg2Nb2O7", "space_group": "P-1", "property": "spin–orbit splittings at the band edges", "method": {"name": "r²SCAN with spin–orbit coupling", "program": "dft", "known_error": "In our tests on 11 semiconductors with no atom heavier than tellurium, r²SCAN's split-off energies were typically 5% under the measured ones (in Carrier and Wei, arXiv:cond-mat/0403409), while its gaps are usually too narrow, and its spin splittings have had only one test against measurement (Sakano et al., arXiv:1205.3005)."}, "notes": ["The bands, and so the gap, were made self-consistent with spin–orbit coupling, with no atom moved.", "The crystal has an inversion, which with time reversal keeps every level twofold, so no band's spins are split.", "Coordinates of k are in the reciprocal axes of the conventional cell.", "The remaining notes are on the crystal's structure and ground state.", "In a wide-gap oxide of Ti, V, Nb, Ta, Mo or W, the gap in r²SCAN is typically 0 to 15% below the measured edge of absorption, by our tests."], "caution": "The crystal's structure or ground state is in some doubt; see the notes after the results.", "structure": {"cell": {"a": 5.276, "b": 5.391, "c": 10.373, "alpha": 103.7, "beta": 95.19, "gamma": 100.25}, "sites": [["Mg", "2i", 0.0057, 0.2912, 0.0861], ["Mg", "2i", 0.0092, 0.2887, 0.5722], ["Nb", "2i", 0.3737, 0.3167, 0.8563], ["Nb", "2i", 0.4283, 0.2435, 0.3625], ["O", "2i", 0.1462, 0.4675, 0.7615], ["O", "2i", 0.1606, 0.0787, 0.9183], ["O", "2i", 0.1466, 0.0655, 0.4165], ["O", "2i", 0.2765, 0.5653, 0.5042], ["O", "2i", 0.291, 0.5966, 0.0227], ["O", "2i", 0.3356, 0.3664, 0.2194], ["O", "2i", 0.4418, 0.0598, 0.7056]], "relaxed_in": "r²SCAN", "starting_structure": "a guess, made by putting other elements into another crystal's structure, and relaxing or resizing it with learned potentials"}, "values": {"r²SCAN_gap_without_the_coupling_eV": 3.92, "r²SCAN_gap_with_the_coupling_eV": 3.91, "valence_top_at": "zone-boundary point k = (0, 0.5, 0)", "conduction_bottom_at": "near k = (0.04, 0.4, −0.58)", "valence_spin_splitting_meV": 0, "valence_spin_splitting_coefficient_α_eV_Å": 0, "conduction_spin_splitting_meV": 0, "conduction_spin_splitting_coefficient_α_eV_Å": 0}, "ground_state": {"method": "r²SCAN", "program": "dft", "energy_above_hull_meV_per_atom": 45, "magnetic_order": "none"}, "notes_on_the_results": {"notes": ["Without the coupling, neither edge is a threefold level that lies clear of the other bands, so no split-off energy is given.", "The remaining notes are on the crystal's structure and ground state.", "The crystal's relaxation moved far from the starting structure."]}, "run_times": {"this_property": ["r²SCAN+SOC single point with band energies (22 atoms, 40 k-points, with a search for the band edges over many further k-points): 19 s on 16 vCPUs (AMD EPYC)."]}}